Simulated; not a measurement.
{"formula": "MgTi2O5", "space_group": "Cmcm", "property": "phonon spectrum", "method": {"name": "harmonic phonons by finite displacements in r²SCAN", "program": "The DFT code for the forces and phonopy 4.13 for the interpolation, with our own scripts for the force constants and sums", "known_error": "In our tests of r²SCAN on insulators without moments, the highest optical frequency at Γ, without any longitudinal shift, was typically 1.3% from the measured one (91 crystals) and the entropy at 298 K 1.2% (62), with nine in ten within about 6 and 4%, but one soft polar mode was 30% too low."}, "notes": ["The force constants are from frozen waves at 12 distinct wavevectors, on a superlattice that is at least 14 Å across.", "The LO–TO splitting is from Born charges and ε∞ found by perturbation theory with r²SCAN.", "The optical frequencies at Γ are without the shift of the longitudinal modes.", "The sums over the modes are given whether or not the crystal survives to each temperature, and leave out anharmonicity and thermal expansion.", "An instability between the calculated wavevectors could be missed, as could a weak one to a uniform strain.", "The Debye temperature is that of a Debye spectrum with the same mean frequency, and can lie far from the usual one, which rests on the sound waves.", "The dispersion's lines are in the reciprocal axes of the conventional cell, and run from Γ up to the wave that doubles the primitive cell. A point with * is interpolated, which is least sure for the lowest branches, and can make a real mode imaginary. At ζ = 0 the longitudinal modes have their shift for that direction.", "Wavevectors q are in the reciprocal axes of the conventional cell. After ≡ comes the shortest equivalent one.", "The remaining notes are on the crystal's structure and ground state.", "In a wide-gap oxide of Ti, V, Nb, Ta, Mo or W, the gap in r²SCAN is typically 0 to 15% below the measured edge of absorption, by our tests."], "values": {"has_imaginary_modes": false, "highest_frequency_cm-1": 904, "optical_frequencies_at_gamma_cm-1": [120, 124, 154, 155, 200, 204, 205, 206, 214, 243, 253, 255, 270, 274, 283, 285, 293, 294, 300, 331, 335, 374, 374, 381, 397, 421, 431, 448, 462, 463, 466, 485, 493, 497, 528, 556, 578, 605, 628, 641, 652, 736, 766, 780, 790], "highest_longitudinal_frequency_at_gamma_cm-1": 904, "frequencies_at_zone_boundary_cm-1": {"q = (0, 0, 1/2)": [77, 77, 78, 78, 133, 133, 157, 157, 203, 203, 238, 238, 254, 254, 255, 255, 284, 284, 288, 288, 318, 318, 348, 348, 382, 382, 406, 406, 434, 434, 437, 437, 478, 478, 511, 511, 525, 525, 607, 607, 619, 619, 662, 662, 774, 774, 785, 785], "q = (1, 0, 0) ≡ (0, 1, 0)": [101, 125, 133, 153, 154, 160, 162, 166, 182, 187, 192, 216, 240, 250, 251, 271, 274, 283, 287, 296, 318, 334, 348, 354, 360, 364, 400, 405, 417, 421, 428, 452, 463, 464, 484, 510, 525, 551, 555, 596, 598, 604, 620, 628, 759, 813, 828, 892], "q = (1, 0, 1/2) ≡ (0, 1, 1/2)": [124, 124, 146, 146, 148, 148, 179, 179, 180, 180, 200, 200, 236, 236, 255, 255, 292, 292, 304, 304, 318, 318, 347, 347, 360, 360, 391, 391, 434, 434, 435, 435, 458, 458, 522, 522, 525, 525, 569, 569, 610, 610, 619, 619, 778, 778, 868, 868], "q = (1/2, 1/2, 0)": [130, 142, 159, 160, 160, 172, 181, 197, 215, 227, 253, 259, 267, 270, 300, 326, 333, 333, 350, 352, 354, 363, 371, 371, 381, 392, 407, 414, 421, 433, 452, 463, 466, 471, 484, 485, 494, 520, 561, 568, 648, 691, 731, 760, 793, 799, 804, 818], "q = (1/2, 1/2, 1/2)": [143, 143, 154, 154, 170, 170, 192, 192, 217, 217, 251, 251, 288, 288, 306, 306, 336, 336, 344, 344, 356, 356, 366, 366, 373, 373, 426, 426, 441, 441, 452, 452, 470, 470, 481, 481, 506, 506, 564, 564, 666, 666, 749, 749, 793, 793, 814, 814]}, "dispersion_cm-1": {"(ζ, 0, 0)": {"ζ = 0": [0, 0, 0, 120, 124, 154, 155, 200, 204, 205, 206, 214, 243, 255, 265, 270, 274, 283, 285, 294, 300, 312, 331, 335, 374, 374, 381, 397, 431, 448, 462, 463, 466, 485, 493, 497, 528, 542, 578, 605, 628, 641, 652, 736, 766, 780, 790, 840], "ζ = 1/2": [141, 141, 153, 166, 169, 174, 185, 189, 223, 224, 235, 261, 272, 274, 292, 306, 326, 343, 343, 344, 365, 365, 373, 383, 400, 403, 407, 409, 429, 430, 435, 451, 462, 469, 477, 491, 493, 529, 559, 571, 648, 692, 731, 761, 793, 800, 804, 816], "ζ = 1": [101, 125, 133, 153, 154, 160, 162, 166, 182, 187, 192, 216, 240, 250, 251, 271, 274, 283, 287, 296, 318, 334, 348, 354, 360, 364, 400, 405, 417, 421, 428, 452, 463, 464, 484, 510, 525, 551, 555, 596, 598, 604, 620, 628, 759, 813, 828, 892]}, "(0, ζ, 0)": {"ζ = 0": [0, 0, 0, 120, 124, 154, 155, 200, 204, 205, 206, 216, 243, 253, 255, 270, 274, 283, 285, 293, 300, 325, 331, 371, 374, 374, 397, 410, 421, 431, 462, 463, 466, 485, 493, 497, 528, 556, 563, 578, 605, 628, 652, 656, 736, 780, 790, 904], "ζ = 1/2": [64, 78, 125, 139, 148, 154, 159, 173, 183, 192, 198, 232, 238, 247, 250, 264, 276, 283, 287, 295, 316, 319, 334, 361, 365, 371, 404, 417, 421, 438, 440, 463, 469, 473, 485, 501, 506, 555, 565, 601, 604, 617, 624, 628, 753, 804, 810, 898], "ζ = 1": [101, 125, 133, 153, 154, 160, 162, 166, 182, 187, 192, 216, 240, 250, 251, 271, 274, 283, 287, 296, 318, 334, 348, 354, 360, 364, 400, 405, 417, 421, 428, 452, 463, 464, 484, 510, 525, 551, 555, 596, 598, 604, 620, 628, 759, 813, 828, 892]}, "(0, 0, ζ)": {"ζ = 0": [0, 0, 0, 120, 125, 154, 155, 200, 204, 205, 206, 214, 253, 255, 270, 272, 283, 285, 293, 294, 300, 331, 335, 374, 374, 381, 397, 402, 421, 431, 448, 462, 463, 485, 493, 497, 528, 556, 577, 605, 628, 641, 652, 662, 766, 780, 781, 790], "ζ = 1/4*": [40, 41, 70, 108, 109, 156, 157, 181, 201, 204, 220, 225, 253, 255, 262, 275, 276, 285, 292, 293, 303, 328, 340, 360, 381, 382, 401, 404, 424, 432, 445, 450, 467, 488, 501, 501, 522, 546, 587, 610, 626, 628, 658, 662, 769, 779, 782, 788], "ζ = 1/2": [77, 77, 78, 78, 133, 133, 157, 157, 203, 203, 238, 238, 254, 254, 255, 255, 284, 284, 288, 288, 318, 318, 348, 348, 382, 382, 406, 406, 434, 434, 437, 437, 478, 478, 511, 511, 525, 525, 607, 607, 619, 619, 662, 662, 774, 774, 785, 785]}}, "density_of_states": {"bin_width_cm-1": 50, "percent_of_modes": [0, 1, 6, 10, 8, 10, 11, 10, 9, 9, 5, 4, 2, 3, 2, 5, 3, 1]}, "mean_frequency_cm-1": 400, "mean_frequency_by_element_cm-1": {"Mg": 329, "Ti": 320, "O": 446}, "debye_temperature_of_the_mean_frequency_K": 766, "widest_gap_cm-1": 0, "zero_point_energy_meV_per_atom": 74.3, "vibrational_free_energy_meV_per_atom": {"50 K": 74, "100 K": 74, "200 K": 67, "298 K": 54, "600 K": -20, "1000 K": -173}, "vibrational_entropy_J_per_K_mol_atoms": {"50 K": 0.4, "100 K": 2.7, "200 K": 9.4, "298 K": 15.8, "600 K": 30.4, "1000 K": 42.4}, "isochoric_heat_capacity_J_per_K_mol_atoms": {"50 K": 1.4, "100 K": 5.8, "200 K": 13.8, "298 K": 18.2, "600 K": 22.8, "1000 K": 24.1}, "isochoric_specific_heat_at_298_K_J_per_g_K": 0.728, "mean_on_site_force_constant_N_per_m": {"Mg": 173, "Ti": 376, "O": 226}, "rms_displacement_along_one_axis_at_298_K_Å": {"Mg": 0.071, "Ti": 0.063, "O": 0.078}, "rms_displacement_along_one_axis_at_0_K_Å": {"Mg": 0.049, "Ti": 0.039, "O": 0.055}, "rms_displacement_by_axis_at_298_K_Å": {"Mg": {"a": 0.073, "b": 0.072, "c": 0.069}, "Ti": {"a": 0.06, "b": 0.062, "c": 0.067}, "O": {"a": 0.088, "b": 0.073, "c": 0.073}}}, "measured": ["The measured standard entropy is 15.6 J/(K·mol of atoms), without configurational entropy, in a crystal with 14% Mg/Ti disorder, at 298 K, by quasi-adiabatic calorimetry (He et al., 2016).", "The measured highest Raman-active phonon that isn't an LO mode is 784 cm⁻¹, at room temperature, by Raman spectroscopy, on a powder (He et al., 2016).", "A measured entropy includes any share of the spins and of the conduction electrons, and what expansion adds, which a value at a fixed volume leaves out.", "A measured frequency includes anharmonicity, which a harmonic one leaves out, and a mode that the measurement doesn't see can lie higher.", "Measured: heat capacity 146.65 J/(mol K) (298 K).", "Measured: heat capacity 146.86 J/(mol K) (298 K, low-temperature calorimetry).", "Measured: heat capacity 147 J/(mol K) (298.15 K).", "Measured: standard entropy 135.6 J/(mol K) (orthorhombic, 298 K).", "Measured: standard entropy 127 J/(mol K) (powder, low-temperature calorimetry 50-298 K)."], "structure": {"cell": {"a": 3.729, "b": 9.725, "c": 10.015}, "sites": [["Mg", "4c", 0, 0.196, 0.25], ["Ti", "8f", 0, 0.1328, 0.5672], ["O", "4c", 0, 0.7832, 0.25], ["O", "8f", 0, 0.0465, 0.113], ["O", "8f", 0, 0.3137, 0.0623]], "relaxed_in": "r²SCAN", "starting_structure": "a calculated one from the Materials Project"}, "ground_state": {"method": "r²SCAN", "program": "dft", "energy_above_hull_meV_per_atom": 0, "magnetic_order": "none"}, "notes_on_the_results": {"notes": ["The zone's boundary is listed only where a wave doubles the cell. The softest mode there has 50% of its kinetic energy on Ti, 39% on O and 10% on Mg, and moves the atoms mostly along b.", "The spectrum has no gap wider than 6 cm⁻¹."]}, "run_times": {"this_property": ["r²SCAN single point, 17 runs (16 atoms, 96 k-points): 9 to 37 s each on 4 vCPUs (AMD EPYC), summing to 6.5 min.", "r²SCAN single point, 126 runs: from 12 s (32 atoms, 48 k-points) to 56 s (64 atoms, 24 k-points) on 16 vCPUs (AMD EPYC), summing to 66 min.", "r²SCAN DFPT permittivity and Born charges with their ground state (16 atoms, 48 k-points, further k-points of its own for the field's response): 10 s on 16 vCPUs (AMD EPYC).", "phonopy, phonon spectrum and thermal properties from given force constants (16 atoms): 6 s on 4 vCPUs (AMD EPYC).", "phonopy, phonon density of states from given force constants (16 atoms): 5 s on 4 vCPUs (AMD EPYC).", "phonopy, phonon dispersion from given force constants (16 atoms): 2 s on 4 vCPUs (Intel Xeon).", "Together these used 18 vCPU-hours."]}}